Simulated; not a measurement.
{"formula": "Ti2Fe2CoRhGa2", "space_group": "P-4m2", "property": "magnetic moments under pressure", "method": {"name": "r²SCAN, from cells of slightly less and more volume with the shape and atoms relaxed, at 0 K", "program": "dft", "known_error": "In our tests of r²SCAN on three strongly magnetic metals, the net moment's fall with pressure was within 12% of the measured one in two of them, but three times too small in YFe₂, and in 29 crystals whose d ln m/d ln V was 1 or more, another meta-GGA found no magnetic order in half, and typically differed by a factor of two in the rest."}, "notes": ["The remaining notes are on the crystal's structure and ground state.", "r²SCAN puts the magnetic metals Cr, Fe and Co too low in energy beside many of their compounds, so one that has been made can seem unstable, most of all where that element is among its competing phases."], "caution": "The crystal's structure or ground state is in some doubt; see the notes after the results.", "structure": {"cell": {"a": 4.134, "c": 5.857}, "sites": [["Ti", "2g", 0, 0.5, 0.2442], ["Fe", "1a", 0, 0, 0], ["Fe", "1c", 0.5, 0.5, 0.5], ["Co", "1b", 0.5, 0.5, 0], ["Rh", "1d", 0, 0, 0.5], ["Ga", "2g", 0, 0.5, 0.7574]], "relaxed_in": "r²SCAN", "starting_structure": "a calculated one from the Open Quantum Materials Database"}, "values": {"log_moment_slope_with_log_volume": 15.7, "hydrostatic_bulk_modulus_GPa": 194}, "ground_state": {"method": "r²SCAN", "program": "dft", "energy_above_hull_meV_per_atom": 44, "magnetic_order": "antiferromagnetic"}, "notes_on_the_results": {"notes": ["With 2% less and more volume (steps of 0.02 in ln V), and the shape and atoms relaxed, in the same magnetic order, the pressure changes by +4.10 and −3.65 GPa, which is a bulk modulus of 194 GPa. Each 1% of volume changes a by 0.33% and c by 0.34%.", "The integral of the spin density's size, which is 0.17 μB per atom, changes by −30.93% when squeezed and by +31.92% when stretched, so d ln m/d ln V is 15.71.", "The remaining notes are on the crystal's structure and ground state.", "DFT often gives a metal weak moments that the real one lacks, so this one's may not be real."]}, "run_times": {"this_property": ["r²SCAN relaxation in a fixed cell, 7 runs (16 atoms, 432 k-points, spin-polarised): from 2.0 min (2 steps) to 5.9 min (3 steps) on 16 vCPUs (Intel Xeon), summing to 26 min."]}}